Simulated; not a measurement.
{"title": "Selective deposition: MoO₂Cl₂ [dichlorodioxomolybdenum] on a layer of the inhibitor pyridine on bare W(110)", "layer": {"each_molecule_binds_by": "pyridine → C₅H₄N* + ½ H₂", "molecules_in_the_full_cell": 7, "molecules_per_nm2": 4.7, "note": "The layer is taken as given here, whether or not it would form and last at a process's temperature."}, "notation": "A star marks what is bound to the surface, and an inhibitor's group is written as its formula in square brackets.", "series": [{"series": "Selective deposition: MoO₂Cl₂ [dichlorodioxomolybdenum] on a layer of pyridine on each surface", "what_changes": "the surface"}, {"series": "Selective deposition: each precursor on a layer of pyridine on bare W(110)", "what_changes": "the precursor"}, {"series": "Selective deposition: MoO₂Cl₂ [dichlorodioxomolybdenum] on a layer of each inhibitor on bare W(110)", "what_changes": "the inhibitor"}], "method": {"slab": "The slab was cut from the bulk crystal, with 4 atomic layers. The lowest 2 are held at the bulk's places. Its pattern was then repeated in a wider cell. Learned potentials proposed the layer's packing. For this record DFT relaxed all but the 42 held atoms of the slab's 154 (W₈₄C₃₅H₂₈N₇), in a periodic cell of 12.94 by 12.94 Å at 118° (1.48 nm²) that is 30 Å high. Those atoms and that height are the full layer's.", "dft": "Plane-wave PAW DFT, with a cutoff of 540 eV (around which the plane waves fade out), a 2×2 mesh of k-points shifted from Γ by 0.5 and 0.5 of a step, Gaussian smearing of 0.2 eV and a dipole correction. Each gas is one molecule in a box, at the same cutoff. Structures were converged on r²SCAN+rVV10's own forces, to 0.05 eV/Å, or at worst 0.1, unless a doubt says otherwise, by our optimiser, in which a learned potential only chooses the next point. Each energy is then a single point with a search for lower electronic states, magnetic ones included. The values in optB88-vdW and rev-vdW-DF2 are such single points on r²SCAN+rVV10's structures, and not those methods' own minima or saddles.", "search": "The structures were proposed by the potential PET-MAD (PET-MAD-S 1.6, learned from r²SCAN without spin), with D3(BJ) added. For binding, the whole precursor was dropped on the layer from up to 32 starts, and the lowest were briefly annealed with the layer. A reaction's own start counts as bound too, unless the potential's way in to it has a hump that would hinder it. A lower start behind such a hump is noted, or listed as a reaction if it binds by over 1.8 eV. Each search's energies count from the lowest, in DFT, of a few forms of the layer alone, among them any lower one that it had itself made. These reactions were searched, unless a note says otherwise: the sort that is fastest on the clean face and up to two others, at the roomiest places that the layer leaves, and the likeliest of a few sorts of attack on the inhibitor. For each, the precursor was lowered into the layer from up to 32 starts, held with its bonds half made, and annealed. The lowest structures were climbed to saddles, or scanned along those bonds. Where the top was low, the precursor was also drawn back out by stages, to look for a higher point on its way in. DFT then converged the best path's top and its products, but didn't follow the path between them. A saddle has a negative curvature in DFT along the reacting bonds, and may have soft unstable motions besides. Where none was reached, the top is a structure that springs held, without the springs' energy, which can lie above or below the true saddle. Where the way in has a top too, the values are for the one whose free energy at 500 K is estimated to be higher, and each rate takes whichever is higher by its own method and temperature. A second learned potential also annealed some of the best structures, and its structure is used where DFT found that clearly lower. A lower pose or path, or another reaction altogether, may exist.", "warnings": "The optimiser's points go through the program's interface for dynamics, which can warn of a trajectory's energy whenever the search jumps to an unrelated structure. A real change of electronic state at a given structure shows against its single point, and is then listed as a doubt.", "states": "All of these are r²SCAN+rVV10's, unless a key names another method. An atom's number is its place in the cell, and a bonded neighbour is any atom within about 1.3 times the sum of the covalent radii, which at a saddle can be a mere contact. Energies count from the surface before the step, with any arriving gas far away. Atoms' moments are Hirshfeld's. The dipole is the whole cell's, and is positive where its positive end is on top. The room above a site is the mean distance to the inhibitors' nearest heavy atom from points 1.5, 3 and 4.5 Å above it, each counted up to 6 Å. Positions are those of the precursor and the atoms that hold it, with the vacuum along +z.", "rates": "Rates are by transition-state theory, from each named method's energies on r²SCAN+rVV10's structures, with a value for each temperature. The spread is the range of the methods' logarithms. rev-vdW-DF2 and optB88-vdW are close kin, so their agreement shows little. Gases are ideal, with their translation, rigid rotation, symmetry number and spin. Vibrations from the clean face are r²SCAN+rVV10's harmonic ones for the same sort of state without the inhibitor, so they leave out any entropy that crowding takes. Estimated vibrations come from a rule of ours, which turns a gas's rigid motions into soft vibrations and is fitted to calculated ones, so their prefactors are only typical ones. On 919 calculated states, most of them outside that fit, it misses the free energy's thermal part by 12% on average (about 13-fold in a rate at 280 °C), and by far more with bulky ligands, so it's shifted to match a like calculated state where there is one. Every site is taken to cover 0.2 nm², to match the calculated one, to ignore its neighbours and to trap each molecule that strikes it while it's empty. Desorption follows from that by detailed balance. “At once” marks a constant over kT/h, about 10¹³ s⁻¹, where this theory fails and no spread is given. A reaction's rate is how fast an unreacted site is converted for good, if that were its only reaction. A product can fall back until its by-product leaves, or until a further step uses it up, which is assumed to take a second. Only the time that a site spends unreacted is counted, unless a reaction's note says otherwise, so a rate can exceed that step's. The rate includes the wait for a molecule, so it can't exceed the collisions, and methods that all reach that limit may still differ on the barrier. Tunnelling, other conformers and a weakly bound molecule's free gliding are left out, so the spread isn't the whole error. These are single steps on an ideal face, and not rates of growth."}, "known_errors": ["This method's transition states missed our check against measurements: r²SCAN+rVV10 put 18 of 19, mostly of small molecules on silicon and metals, lower against the gas than experiments do, and was off by 0.38 eV on average (76% of their mean size, or 3.7 decades in a rate at 250 °C), and rev-vdW-DF2 by 0.30 eV (59%). A second check judged r²SCAN+rVV10's mean errors by pass marks that we fixed beforehand. Its measurements are mostly of small molecules, and its desorptions mostly of weakly bound ones, near 200 K. The 55 free-energy barriers to desorption from metals were 22% off, mostly too high, which passes, but is no better than guessing one value for all (rev-vdW-DF2 was 30% off, mostly too low, and misses). Without Au and Ag r²SCAN+rVV10's error is 32%, which would miss. The 31 on bare oxides and graphite were 18% off, which passes (rev-vdW-DF2 was 29% off, and misses). The 20 prefactors of desorption were 1.5 decades off, mostly too high, which only just passes, but is no better than guessing one value for all. The 16 free-energy barriers to a first reaction on metals were 26% off, mostly too low, which misses (rev-vdW-DF2 was 26% off, mostly too low, and misses). The 14 free-energy barriers to a layer's decomposition on metals were 51% off, mostly too high, which misses, and is no better than guessing one value for all (rev-vdW-DF2 was 50% off, and misses). The worst was four times too high, in a perfect layer that left its fragments no free site, and 3 more layers gave no value. The 10 chances that a precursor reacts at a collision were 4.2 decades off, too high in 8, which misses, and is no better than guessing one value for all (rev-vdW-DF2 was 4.0 decades off, too high in 8, and misses). About half of those references are our estimates from the dose that saturates a face, whereas the calculation is for its best site. The 12 chances that H₂ or CH₄ reacts at a collision with a metal were 1.6 decades off, too high in 12, which passes (rev-vdW-DF2 was 1.0 decades off, too high in 10, and passes). The 43 full layers' densities were 27% off, which misses. On metals the outcome was right for 42 of 43 molecules that react on heating, and 18 of 27 that leave whole, which misses. Another 5 of its slowest cases hadn't ended. No rate was checked for a precursor of Mo, Ru or Hf, on a native oxide, or for any precursor on a layer.", "The layer is one packing in a small periodic cell, on an ideal slab, and a missing molecule repeats in every cell. A real layer has a range of gaps, and boundaries and dirt, and can spread aside to make room. A co-reactant can also change it, as by hydrolysing a silane's remaining ligands. So these numbers don't say whether a real film grows. No barrier in a layer has been checked against a measurement.", "Forty cases on layers were searched again, from another seed and with twice the effort. In r²SCAN+rVV10, 76 bound states moved by 0.06 eV on average (5% of the binding), and three were lower by 0.2 to 0.9 eV. 126 reactions' tops moved by 0.15 eV (13% of their mean distance from the gas's level): 12 were lower by 0.2 to 1.3 eV, and 14 higher by 0.2 to 1.0. So the fastest rate at 250 °C moved over a hundredfold on 17 of 75 faces. Both searches share their potentials and their rules for sites, and can miss the same path.", "Outside the rates, energies are electronic ones, extrapolated to no smearing, with no zero-point, thermal or entropy terms and no spin–orbit coupling. They hold for this slab and coverage, and the slab's size wasn't varied for this case.", "These are calculated steps on ideal slabs, and no forecast of whether or where a film grows, even where the methods agree. A rule that we built on such steps called 22 of 50 published cases of selective deposition rightly (44%), where always saying “no selectivity” gets 25."], "on_the_full_layer": {"the_layer_alone": {"room_above_the_roomiest_site_Å": 2.3, "work_function_eV": 2.75, "dipole_e_Å": 1.88}, "binding": {"doubts": ["Some of these results are doubtful; see the notes after them."], "value": {"quantity": "adsorption energy of the whole precursor, which is negative where it binds", "eV": {"r²SCAN+rVV10": -1.01, "optB88-vdW": -1.03, "rev-vdW-DF2": -0.83}, "agreement": "The slab's 3 methods with dispersion agree on the sign, and span 0.20 eV, or 20% of r²SCAN+rVV10's value."}, "held_by": "the charge that it has traded with the surface, with no bond or hydrogen bond, going by distances", "shortest_distances_Å": {"its Mo to an inhibitor's H": 2.92}, "height_of_its_Mo_above_the_undisturbed_layer's_highest_heavy_atom_Å": 2.1, "bader_charge_of_the_bound_molecule_e": -0.66, "notes_on_the_results": {"doubts": ["The whole precursor binds more strongly once it has entered between the inhibitors, which is listed as a reaction.", "The bound precursor is partly or wholly an ion, with no bond to the face or the layer. Such ions repel, so this binding holds only for about one to a cell, and doesn't show that they would fill the sites. No hybrid checked that transfer of charge, which semilocal functionals tend to overstate."]}}, "reactions": [{"sort": "scission of its Mo–Cl bond", "equation": "MoO₂Cl₂ → MoO₂Cl* + Cl*"}, {"sort": "scission of its Mo–O bond", "equation": "MoO₂Cl₂ → MoOCl₂* + O*"}, {"sort": "an attack at the N that anchors the inhibitor, with a ligand going to the face's W", "equation": "[C₅H₄N]* + MoO₂Cl₂ → Cl* + [C₅H₄N]MoO₂Cl*", "outcome": "Its products didn't keep their bonds as DFT relaxed them."}, {"sort": "the whole precursor's entry between the inhibitors, to bind there", "equation": "MoO₂Cl₂ → MoO₂Cl₂*, between the inhibitors"}], "rates": {"celsius": [250, 400, 550], "gas_pressure_Pa": 10, "log10_collisions_with_a_site_per_second": [4.2, 4.2, 4.1], "the_whole_molecule": {"vibrations": "estimated", "entropy_of_adsorption_J_per_mol_K_at_400_C_and_1_bar": -163, "desorption": {"log10_prefactor_per_second_at_400_C": 16.4, "arrhenius_activation_energy_eV_at_400_C": {"r²SCAN+rVV10": 0.87, "rev-vdW-DF2": 0.68, "optB88-vdW": 0.89}, "log10_rate_constant_per_second": {"r²SCAN+rVV10": [8.0, 9.9, 11.1], "rev-vdW-DF2": [9.8, 11.3, 12.2], "optB88-vdW": [7.9, 9.8, 11.0], "spread": [1.9, 1.5, 1.2]}}, "log10_share_of_sites_taken_if_it_did_not_react": {"r²SCAN+rVV10": [-3.8, -5.8, -7.0], "rev-vdW-DF2": [-5.6, -7.2, -8.1], "optB88-vdW": [-3.6, -5.6, -6.9], "spread": [2.0, 1.6, 1.2]}}, "reactions": [{"equation": "MoO₂Cl₂ → MoO₂Cl* + Cl*"}, {"equation": "MoO₂Cl₂ → MoOCl₂* + O*"}, {"equation": "MoO₂Cl₂ → MoO₂Cl₂*, between the inhibitors"}]}}, "on_the_layer_with_one_molecule_missing": {"the_layer_alone": {"room_above_the_roomiest_site_Å": 2.8, "work_function_eV": 2.87, "dipole_e_Å": 1.78}, "reactions": [{"sort": "scission of its Mo–Cl bond", "equation": "MoO₂Cl₂ → MoO₂Cl* + Cl*", "outcome": "Its products didn't keep their bonds as DFT relaxed them."}, {"sort": "scission of its Mo–O bond", "equation": "MoO₂Cl₂ → MoOCl₂* + O*"}, {"sort": "an attack at the N that anchors the inhibitor, with a ligand going to the face's W", "equation": "[C₅H₄N]* + MoO₂Cl₂ → Cl* + [C₅H₄N]MoO₂Cl*", "outcome": "DFT relaxed its product. The learned potential's path was highest only beyond that.", "values": [{"quantity": "reaction energy with all the products on the surface, from the layer and the gas apart", "eV": {"r²SCAN+rVV10": -2.0, "optB88-vdW": -1.88, "rev-vdW-DF2": -1.75}, "agreement": "The slab's 3 methods with dispersion agree on the sign, and span 0.25 eV, or 12% of r²SCAN+rVV10's value."}], "states": [{"state": "the products on the surface", "energy_eV": -2.0, "lengths_Å": {"Mo145–N88": 2.1, "Mo145–Cl148": 2.79, "Cl148–W76": 2.45, "N88–W76": 3.55}, "height_of_its_Mo_above_the_undisturbed_layer's_highest_heavy_atom_Å": -0.6, "bonded_neighbours_Å": {"N88": "C87 1.45, C89 1.50, Mo145 2.10, W81 2.11", "Mo145": "O147 1.70, O146 1.71, N88 2.10, Cl149 2.31, Cl148 2.79, C89 2.60"}, "bader_charges_e": {"W76": 0.22, "N88": -1.2, "Mo145": 2.38, "Cl148": -0.62}, "work_function_eV": 3.58, "dipole_e_Å": 1.2}], "notes_on_the_results": {"doubts": ["No top was located before its product, and none is given. A constrained structure beyond that product stands in for one in its rates, which would be about the same without it.", "The search took the layer to a lower form. Relaxed alone in r²SCAN+rVV10, it lies 0.77 eV lower for the reaction's top and 0.77 eV lower for the products on the surface, and those energies count from it. No barrier to the layer's change was calculated."]}}, {"sort": "the whole precursor's entry between the inhibitors, to bind there", "equation": "MoO₂Cl₂ → MoO₂Cl₂*, between the inhibitors"}], "rates": {"celsius": [250, 400, 550], "gas_pressure_Pa": 10, "log10_collisions_with_a_site_per_second": [4.2, 4.2, 4.1], "the_whole_molecule": {"vibrations": "estimated", "entropy_of_adsorption_J_per_mol_K_at_400_C_and_1_bar": -193, "log10_share_of_sites_taken_if_it_did_not_react": {"r²SCAN+rVV10": [0.0, -0.1, -2.2], "rev-vdW-DF2": [0.0, -1.5, -3.7], "optB88-vdW": [0.0, -0.4, -2.7], "spread": [0.0, 1.4, 1.5]}}, "reactions": [{"equation": "MoO₂Cl₂ → MoOCl₂* + O*"}, {"equation": "[C₅H₄N]* + MoO₂Cl₂ → Cl* + [C₅H₄N]MoO₂Cl*, where the inhibitor's group is in square brackets", "note": "A constrained structure stands in for its transition state, so its rate is rough. By r²SCAN+rVV10 at 250 °C its product mostly falls back, so its rate rests on the assumed further step, and would be higher if that is quicker.", "vibrations": "estimated", "log10_rate_per_site_per_second_if_it_were_the_only_reaction": {"r²SCAN+rVV10": [-0.3, -0.4, -2.4], "rev-vdW-DF2": [-0.4, -1.7, -4.0], "optB88-vdW": [-0.6, -0.9, -3.2], "spread": [0.3, 1.3, 1.6]}}, {"equation": "MoO₂Cl₂ → MoO₂Cl₂*, between the inhibitors"}]}}, "run_times": ["annealing of the layer with the learned potential PET-MAD and D3(BJ), 2 runs (144 to 154 atoms): 564 to 697 s each on 16 vCPUs (AMD EPYC).", "search for the precursor's poses on the layer with the learned potential PET-MAD and D3(BJ), 2 runs (149 to 159 atoms): 607 to 680 s each on 16 vCPUs (AMD EPYC).", "search for the precursor's reaction in the layer with the learned potential PET-MAD and D3(BJ), 6 runs (149 to 159 atoms): 2,867 to 4,007 s each on 16 vCPUs (AMD EPYC).", "r²SCAN+rVV10 relaxation of a molecule in the DFT code, with the learned potential PET-MAD choosing the steps (5 atoms): 22 s on 8 vCPUs (AMD EPYC).", "r²SCAN+rVV10 single point of a molecule in the DFT code, with a search for lower electronic states (5 atoms): 33 s on 8 vCPUs (AMD EPYC).", "r²SCAN+rVV10 relaxation, with the learned potential PET-MAD choosing the steps, 24 runs (144 to 159 atoms): 61 to 939 s each on 16 vCPUs (AMD EPYC, Intel Xeon).", "anneals by molecular dynamics, and relaxations with a learned potential, and not DFT, 7 runs (149 to 159 atoms): 69 to 210 s each on one shared H100.", "r²SCAN+rVV10 single point, with a search for lower electronic states, 18 runs (144 to 159 atoms): 846 to 7,216 s each on 16 vCPUs (AMD EPYC, Intel Xeon).", "r²SCAN+rVV10 relaxation, with the learned potential PET-MAD choosing the steps, 3 runs (159 atoms): 947 to 2,186 s each on 32 vCPUs (Intel Xeon).", "r²SCAN+rVV10 single point, with a search for lower electronic states, 8 runs (149 to 159 atoms): 419 to 4,031 s each on 32 vCPUs (AMD EPYC, Intel Xeon).", "r²SCAN+rVV10 held relaxation, with the learned potential PET-MAD choosing the steps, 4 runs (149 to 159 atoms): 304 to 681 s each on 16 vCPUs (AMD EPYC, Intel Xeon).", "r²SCAN+rVV10 held relaxation, with the learned potential PET-MAD choosing the steps, 2 runs (149 to 159 atoms): 434 to 3,063 s each on 32 vCPUs (AMD EPYC, Intel Xeon).", "r²SCAN+rVV10 search for a saddle in the DFT code, with the learned potential PET-MAD choosing the steps, 4 runs (149 to 159 atoms): 333 to 1,436 s each on 16 vCPUs (AMD EPYC, Intel Xeon).", "r²SCAN+rVV10 search for a saddle in the DFT code, with the learned potential PET-MAD choosing the steps, 2 runs (149 to 159 atoms): 1,600 to 1,699 s each on 32 vCPUs (Intel Xeon).", "rev-vdW-DF2 single point, with a search for lower electronic states, 12 runs (144 to 159 atoms): 499 to 1,006 s each on 16 vCPUs (AMD EPYC, Intel Xeon).", "optB88-vdW single point, with a search for lower electronic states, 12 runs (144 to 159 atoms): 428 to 2,325 s each on 16 vCPUs (AMD EPYC, Intel Xeon).", "rev-vdW-DF2 single point of a molecule in the DFT code, with a search for lower electronic states (5 atoms): 16 s on 8 vCPUs (AMD EPYC).", "optB88-vdW single point of a molecule in the DFT code, with a search for lower electronic states (5 atoms): 15 s on 8 vCPUs (AMD EPYC).", "rev-vdW-DF2 single point, with a search for lower electronic states, 7 runs (149 to 159 atoms): 276 to 1,126 s each on 32 vCPUs (AMD EPYC, Intel Xeon).", "optB88-vdW single point, with a search for lower electronic states, 7 runs (149 to 159 atoms): 259 to 1,634 s each on 32 vCPUs (AMD EPYC, Intel Xeon)."]}